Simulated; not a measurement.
{"material": "AuAl₂ on AlN(0001)", "family": "contacts to nitride semiconductors", "design": {"semiconductor": "AlN", "face": "(0001)", "contact": "AuAl2"}, "name": "AuAl₂ on AlN(0001)", "semiconductor": "AlN", "semiconductor_face": "(0001)", "contact": "AuAl2", "contact_structure": "fluorite type", "contact_space_group": "Fm-3m", "spin": "none, so any magnetic order is left out", "terminating_element": null, "segregated_element": null, "method": "Periodic cells of alternating semiconductor and contact, each with two interfaces and its own orientation of the contact, which takes the strain. The learned potential PET-MAD chose each cell's endings and arrangement. Our DFT code then relaxed all but the semiconductor's middle in r²SCAN (PAW, 480 eV). A barrier joins r²SCAN's Fermi level to the bulk's HSE06 band edges through the electrostatic potential in that middle, with spin–orbit coupling in the valence edge. It is the named face's, and the interface energy is the mean of that face's and the opposite one's. The interface energy is against the bulk semiconductor and the strained contact, whose strain energy is the learned potential's, at the chemical potentials given, which are in the middle of any range that is left free, and against the pure element for any added atoms. That with no reservoir has each cell at the potentials that favour it least, of those that the two crystals allow. A relaxation has settled once its forces are under 0.12 eV/Å and the next step promises under 0.03 eV, or once they are under 0.35 eV/Å and two steps have gained under 0.03 eV.", "check_against_measurements": {"summary": "This method failed its comparison with measurements on such contacts. Against published electron barriers of 13 contacts on GaN and AlN, it was 1.16 eV off (root mean square), though studies of n-type and p-type layers differ by more than that among themselves. Within one study, the difference between two contacts was 1.00 eV off, which is worse than the 0.42 eV of predicting none. AlGaN₂, BN, most compounds and interface energies are unchecked. That comparison came before the search was made to favour stoichiometric faces, and a rerun of most of its cases was still worse than predicting none. The calculated gaps of GaN and AlN are 3.15 and 5.61 eV, against a measured 3.43 (Liu et al., MRS Proceedings) and 6.02 (Physical Review B 82, 075208, 2010). So these values are this method's, and aren't known to be a real contact's.", "properties": {}}, "notes": ["with one cell, the barrier is that of the arrangement found, and another search could give a different one", "on this polar face the barrier is rough, as the potential's slope in the semiconductor's middle is followed in a straight line to the face", "every interface is clean and at 0 K; the search lets the outer 3 to 4 Å of each crystal mix, which for a reactive metal can take up most or all of the contact, as that may be only 11 Å thick", "the search is short and can miss the lowest arrangement, and the barriers have no image lowering or band bending", "the k-mesh is shifted to leave out the zone's centre, so states at a band's very edge aren't sampled; a negative barrier means that the Fermi level lies in the band, and its size is rough", "VASP supplied the band edges' small steps from the k-mesh to the true extrema, and the spin–orbit shift", "in choosing the cells, any more or less N than a stoichiometric face has was priced at whichever end of the semiconductor's range of chemical potentials favours it least", "the search could add or remove outer atoms, so the element that meets the contact needn't be the one that usually ends this face"], "electron_barrier_eV": 2.49, "hole_barrier_eV": 3.12, "hse06_band_gap_eV": 5.61, "interface_energy_J_per_m2": 2.12, "interface_energy_with_no_reservoir_J_per_m2": 2.32, "values_are": "means over the cells", "cells_without_a_result": 0, "barrier_standard_error_eV": 0.27, "barrier_standard_error_is": "from the 0.27 eV by which such a contact's cells usually scatter", "chemical_potentials_against_the_elements_eV": {"Al": -0.36, "N": -2.9, "Au": -0.73}, "cells": [{"contact_face": "(111)", "contact_strains_percent": [-3.3, -3.3], "area_angstrom2": 58.5, "formula": "Al93Au17N63", "electron_barrier_eV": 2.49, "hole_barrier_eV": 3.12, "interface_energy_J_per_m2": 2.12, "rough_electron_barrier_at_the_opposite_face_eV": 2.88, "k_mesh": [4, 4, 1], "largest_force_eV_per_angstrom": 0.045, "relaxation_settled": true, "thickest_mixed_layer_angstrom": 0.0, "contact_atoms": 47, "contact_atoms_over_3.6_angstrom_from_the_semiconductors": 32, "structure_from_the_learned_potential": {"lattice_angstrom": [[-1.553, 8.069, 0.0], [-6.212, -5.38, 0.0], [2.273, -0.285, 37.235]], "species": ["Au", "Au", "Au", "Au", "Au", "Al", "Al", "Al", "Al", "Al", "Al", "N", "N", "N", "N", "N", "N", "N", "Al", "Al", "Al", "Al", "Al", "Al", "Al", "N", "N", "N", "N", "N", "N", "N", "Al", "Al", "Al", "Al", "Al", "Al", "Al", "N", "N", "N", "N", "N", "N", "N", "Al", "Al", "Al", "Al", "Al", "Al", "Al", "N", "N", "N", "N", "N", "N", "N", "Al", "Al", "Al", "Al", "Al", "Al", "Al", "N", "N", "N", "N", "N", "N", "N", "Al", "Al", "Al", "Al", "Al", "Al", "Al", "N", "N", "N", "N", "N", "N", "N", "Al", "Al", "Al", "Al", "Al", "Al", "Al", "N", "N", "N", "N", "N", "N", "N", "Al", "Al", "Al", "Al", "Al", "Al", "Al", "N", "N", "N", "N", "N", "N", "N", "Al", "Al", "Al", "Al", "Al", "Al", "Al", "N", "N", "N", "N", "N", "N", "N", "Al", "Al", "Al", "Al", "Al", "Al", "Al", "Au", "Au", "Au", "Au", "Al", "Al", "Al", "Al", "Al", "Al", "Al", "Al", "Au", "Au", "Au", "Au", "Al", "Al", "Al", "Al", "Al", "Al", "Al", "Al", "Au", "Au", "Au", "Au", "Al", "Al", "Al", "Al", "Al", "Al", "Al", "Al"], "cartesian_positions_angstrom": [[-2.303, 5.47, -15.607], [-1.643, 1.119, -13.823], [-4.506, 4.972, -14.002], [-5.151, -1.268, -13.565], [-5.743, 2.552, -13.279], [-3.123, -0.188, -12.244], [-1.29, 3.053, -12.246], [-0.21, -0.168, -12.126], [-2.868, 5.377, -12.117], [-6.439, 0.273, -12.119], [-4.509, -3.195, -12.024], [-3.12, -0.024, -10.364], [-1.51, 2.717, -10.345], [-0.041, 0.003, -10.238], [-6.214, 0.032, -10.257], [-4.641, -2.741, -10.242], [-3.112, 5.368, -10.226], [-4.667, 2.703, -10.205], [-3.128, 1.822, -9.759], [-4.672, -0.904, -9.695], [-1.578, -0.908, -9.638], [-6.181, 1.84, -9.648], [-6.232, -3.595, -9.641], [-1.546, 4.488, -9.639], [-4.627, 4.425, -9.608], [-3.083, 1.779, -7.829], [-4.66, -0.896, -7.809], [-1.563, -0.896, -7.767], [-6.215, -3.583, -7.769], [-6.228, 1.79, -7.76], [-1.551, 4.476, -7.767], [-4.653, 4.493, -7.733], [-4.649, 2.677, -7.198], [-3.112, 0.006, -7.175], [-6.21, 0.001, -7.168], [-4.658, -2.685, -7.163], [-1.561, 2.681, -7.165], [-0.004, -0.0, -7.159], [-3.104, 5.381, -7.15], [-4.661, -2.688, -5.275], [-6.21, -0.004, -5.279], [-3.11, -0.0, -5.283], [-4.654, 2.684, -5.293], [-0.002, 0.002, -5.272], [-1.557, 2.687, -5.277], [-3.102, 5.382, -5.267], [-6.213, -3.585, -4.673], [-1.551, 4.481, -4.673], [-4.66, -0.897, -4.672], [-6.208, 1.793, -4.681], [-1.554, -0.895, -4.672], [-3.11, 1.792, -4.675], [-4.659, 4.478, -4.682], [-6.212, -3.586, -2.781], [-1.553, 4.483, -2.781], [-4.659, -0.897, -2.781], [-6.212, 1.793, -2.781], [-1.553, -0.897, -2.781], [-3.106, 1.793, -2.781], [-4.659, 4.483, -2.781], [-4.659, -2.69, -2.193], [-6.212, 0.0, -2.193], [-3.106, 0.0, -2.193], [-4.659, 2.69, -2.193], [0.0, 0.0, -2.193], [-1.553, 2.69, -2.193], [-3.106, 5.38, -2.193], [-4.659, -2.69, -0.294], [-6.212, 0.0, -0.294], [-3.106, 0.0, -0.294], [-4.659, 2.69, -0.294], [0.0, 0.0, -0.294], [-1.553, 2.69, -0.294], [-3.106, 5.38, -0.294], [-6.212, -3.586, 0.294], [-1.553, 4.483, 0.294], [-4.659, -0.897, 0.294], [-6.212, 1.793, 0.294], [-1.553, -0.897, 0.294], [-3.106, 1.793, 0.294], [-4.659, 4.483, 0.294], [-6.212, -3.586, 2.193], [-1.553, 4.483, 2.193], [-4.659, -0.897, 2.193], [-6.212, 1.793, 2.193], [-1.553, -0.897, 2.193], [-3.106, 1.793, 2.193], [-4.659, 4.483, 2.193], [-4.659, -2.69, 2.781], [-6.212, 0.0, 2.781], [-3.106, 0.0, 2.781], [-4.659, 2.69, 2.781], [0.0, 0.0, 2.781], [-1.553, 2.69, 2.781], [-3.106, 5.38, 2.781], [-4.659, -2.692, 4.689], [-6.212, 0.002, 4.696], [-3.109, -0.0, 4.689], [-4.658, 2.688, 4.691], [0.004, 0.0, 4.69], [-1.553, 2.69, 4.688], [-3.106, 5.381, 4.691], [-6.214, -3.586, 5.26], [-1.555, 4.481, 5.259], [-4.66, -0.9, 5.261], [-6.21, 1.796, 5.268], [-1.553, -0.891, 5.256], [-3.104, 1.793, 5.261], [-4.659, 4.482, 5.257], [-1.554, -0.879, 7.169], [-4.655, 4.482, 7.174], [-4.664, -0.91, 7.181], [-1.561, 4.482, 7.176], [-6.215, -3.585, 7.174], [-3.099, 1.791, 7.178], [-6.203, 1.798, 7.195], [-3.11, 5.402, 7.714], [-3.116, -0.0, 7.737], [-4.661, -2.709, 7.735], [-6.218, -0.006, 7.724], [-0.002, 0.009, 7.743], [-4.636, 2.694, 7.743], [-1.551, 2.688, 7.751], [-3.114, 5.445, 9.637], [-3.158, -0.012, 9.664], [-4.655, -2.747, 9.677], [-6.23, -0.011, 9.654], [0.01, 0.003, 9.674], [-4.604, 2.696, 9.689], [-1.545, 2.7, 9.685], [-6.191, 1.791, 10.183], [-4.699, -0.933, 10.215], [-1.57, -0.832, 10.277], [-4.612, 4.491, 10.251], [-1.582, 4.501, 10.222], [-3.065, 1.763, 10.318], [-6.239, -3.602, 10.34], [-1.755, 0.699, 12.526], [-2.804, 4.718, 12.55], [-4.998, -2.084, 12.559], [-5.612, 2.0, 12.659], [-2.696, -1.468, 13.389], [-6.598, -0.246, 13.239], [-5.683, -4.343, 13.473], [-3.278, 2.442, 13.491], [-2.681, 4.771, 15.124], [-1.777, 0.674, 15.164], [-4.961, -2.05, 15.122], [-5.606, 2.035, 15.215], [-6.513, -0.22, 15.91], [-3.274, 2.505, 16.134], [-5.656, -4.294, 16.117], [-2.673, -1.527, 16.095], [-4.893, 4.263, 17.079], [-1.857, 6.922, 16.997], [-4.207, 0.283, 17.019], [-0.942, 2.93, 17.059], [-6.502, -0.192, 18.556], [-3.287, 2.524, 18.716], [-5.644, -4.293, 18.711], [-2.689, -1.568, 18.716], [-0.886, 2.952, 19.71], [-4.215, 0.317, 19.629], [-1.87, 6.92, 19.609], [-4.894, 4.209, 19.738], [-5.996, 2.272, 21.02], [-2.566, 4.65, 20.594], [-4.712, -2.053, 20.859], [-1.827, 0.738, 20.352], [-1.113, 2.464, 22.466], [-3.71, 0.417, 22.246], [-2.332, 7.121, 22.198], [-4.787, 4.214, 22.452]]}, "structure_relaxed_in_r2scan": {"lattice_angstrom": [[-1.553, 8.069, 0.0], [-6.212, -5.38, 0.0], [2.405, -0.249, 37.217]], "species": ["Au", "Au", "Au", "Au", "Au", "Al", "Al", "Al", "Al", "Al", "Al", "N", "N", "N", "N", "N", "N", "N", "Al", "Al", "Al", "Al", "Al", "Al", "Al", "N", "N", "N", "N", "N", "N", "N", "Al", "Al", "Al", "Al", "Al", "Al", "Al", "N", "N", "N", "N", "N", "N", "N", "Al", "Al", "Al", "Al", "Al", "Al", "Al", "N", "N", "N", "N", "N", "N", "N", "Al", "Al", "Al", "Al", "Al", "Al", "Al", "N", "N", "N", "N", "N", "N", "N", "Al", "Al", "Al", "Al", "Al", "Al", "Al", "N", "N", "N", "N", "N", "N", "N", "Al", "Al", "Al", "Al", "Al", "Al", "Al", "N", "N", "N", "N", "N", "N", "N", "Al", "Al", "Al", "Al", "Al", "Al", "Al", "N", "N", "N", "N", "N", "N", "N", "Al", "Al", "Al", "Al", "Al", "Al", "Al", "N", "N", "N", "N", "N", "N", "N", "Al", "Al", "Al", "Al", "Al", "Al", "Al", "Au", "Au", "Au", "Au", "Al", "Al", "Al", "Al", "Al", "Al", "Al", "Al", "Au", "Au", "Au", "Au", "Al", "Al", "Al", "Al", "Al", "Al", "Al", "Al", "Au", "Au", "Au", "Au", "Al", "Al", "Al", "Al", "Al", "Al", "Al", "Al"], "cartesian_positions_angstrom": [[-2.38, 5.572, -15.66], [-1.67, 1.214, -13.825], [-4.51, 5.017, -13.97], [-5.144, -1.203, -13.572], [-5.81, 2.581, -13.403], [-2.986, -0.314, -12.231], [-1.375, 3.07, -12.196], [-0.207, -0.13, -12.112], [-2.886, 5.421, -12.078], [-6.46, 0.266, -12.114], [-4.573, -3.186, -12.039], [-3.116, -0.03, -10.356], [-1.518, 2.725, -10.312], [-0.036, 0.011, -10.214], [-6.219, 0.045, -10.246], [-4.646, -2.74, -10.239], [-3.112, 5.369, -10.183], [-4.662, 2.7, -10.125], [-3.127, 1.811, -9.753], [-4.673, -0.898, -9.714], [-1.574, -0.904, -9.636], [-6.186, 1.842, -9.638], [-6.231, -3.589, -9.637], [-1.548, 4.498, -9.63], [-4.633, 4.432, -9.602], [-3.076, 1.773, -7.801], [-4.66, -0.895, -7.801], [-1.562, -0.893, -7.75], [-6.211, -3.58, -7.753], [-6.233, 1.79, -7.733], [-1.549, 4.476, -7.745], [-4.655, 4.5, -7.713], [-4.647, 2.679, -7.216], [-3.112, 0.003, -7.175], [-6.209, 0.001, -7.169], [-4.657, -2.68, -7.164], [-1.558, 2.681, -7.164], [-0.006, 0.003, -7.158], [-3.102, 5.384, -7.154], [-4.662, -2.685, -5.266], [-6.208, -0.005, -5.269], [-3.111, -0.001, -5.274], [-4.653, 2.685, -5.288], [-0.003, 0.003, -5.262], [-1.556, 2.688, -5.267], [-3.099, 5.383, -5.26], [-6.213, -3.584, -4.678], [-1.55, 4.482, -4.679], [-4.659, -0.897, -4.676], [-6.207, 1.794, -4.69], [-1.555, -0.894, -4.678], [-3.11, 1.793, -4.683], [-4.657, 4.478, -4.692], [-6.212, -3.586, -2.781], [-1.553, 4.483, -2.781], [-4.659, -0.897, -2.781], [-6.212, 1.793, -2.781], [-1.553, -0.897, -2.781], [-3.106, 1.793, -2.781], [-4.659, 4.483, -2.781], [-4.659, -2.69, -2.193], [-6.212, 0.0, -2.193], [-3.106, 0.0, -2.193], [-4.659, 2.69, -2.193], [0.0, 0.0, -2.193], [-1.553, 2.69, -2.193], [-3.106, 5.38, -2.193], [-4.659, -2.69, -0.294], [-6.212, 0.0, -0.294], [-3.106, 0.0, -0.294], [-4.659, 2.69, -0.294], [0.0, 0.0, -0.294], [-1.553, 2.69, -0.294], [-3.106, 5.38, -0.294], [-6.212, -3.586, 0.294], [-1.553, 4.483, 0.294], [-4.659, -0.897, 0.294], [-6.212, 1.793, 0.294], [-1.553, -0.897, 0.294], [-3.106, 1.793, 0.294], [-4.659, 4.483, 0.294], [-6.212, -3.586, 2.193], [-1.553, 4.483, 2.193], [-4.659, -0.897, 2.193], [-6.212, 1.793, 2.193], [-1.553, -0.897, 2.193], [-3.106, 1.793, 2.193], [-4.659, 4.483, 2.193], [-4.659, -2.69, 2.781], [-6.212, 0.0, 2.781], [-3.106, 0.0, 2.781], [-4.659, 2.69, 2.781], [0.0, 0.0, 2.781], [-1.553, 2.69, 2.781], [-3.106, 5.38, 2.781], [-4.664, -2.7, 4.682], [-6.218, -0.006, 4.686], [-3.114, -0.007, 4.682], [-4.662, 2.683, 4.683], [-0.001, -0.007, 4.683], [-1.558, 2.683, 4.681], [-3.112, 5.376, 4.683], [-6.219, -3.594, 5.269], [-1.562, 4.474, 5.269], [-4.666, -0.909, 5.268], [-6.213, 1.788, 5.276], [-1.558, -0.898, 5.267], [-3.11, 1.786, 5.272], [-4.663, 4.474, 5.269], [-1.563, -0.891, 7.167], [-4.661, 4.468, 7.173], [-4.676, -0.925, 7.17], [-1.573, 4.47, 7.171], [-6.224, -3.601, 7.17], [-3.11, 1.778, 7.174], [-6.21, 1.784, 7.185], [-3.118, 5.391, 7.745], [-3.131, -0.015, 7.756], [-4.669, -2.724, 7.755], [-6.228, -0.021, 7.746], [-0.006, -0.009, 7.766], [-4.647, 2.678, 7.776], [-1.561, 2.674, 7.77], [-3.123, 5.448, 9.646], [-3.183, -0.031, 9.653], [-4.659, -2.771, 9.666], [-6.245, -0.036, 9.644], [0.009, -0.018, 9.672], [-4.613, 2.679, 9.694], [-1.553, 2.678, 9.677], [-6.198, 1.757, 10.228], [-4.714, -0.957, 10.237], [-1.589, -0.822, 10.296], [-4.614, 4.475, 10.28], [-1.596, 4.472, 10.251], [-3.072, 1.739, 10.35], [-6.244, -3.622, 10.34], [-1.742, 0.731, 12.537], [-2.817, 4.704, 12.544], [-4.922, -2.067, 12.578], [-5.66, 1.978, 12.669], [-2.622, -1.453, 13.472], [-6.588, -0.285, 13.17], [-5.647, -4.286, 13.518], [-3.326, 2.45, 13.492], [-2.618, 4.825, 15.129], [-1.741, 0.762, 15.173], [-4.887, -1.974, 15.154], [-5.603, 2.138, 15.226], [-6.452, -0.138, 15.879], [-3.262, 2.589, 16.123], [-5.63, -4.182, 16.149], [-2.58, -1.449, 16.122], [-4.856, 4.342, 17.066], [-1.766, 7.007, 16.975], [-4.165, 0.352, 16.964], [-0.934, 3.032, 17.005], [-6.438, -0.129, 18.546], [-3.277, 2.604, 18.717], [-5.568, -4.185, 18.742], [-2.596, -1.524, 18.72], [-0.886, 3.04, 19.65], [-4.128, 0.348, 19.528], [-1.783, 7.029, 19.571], [-4.836, 4.298, 19.748], [-5.922, 2.409, 21.142], [-2.503, 4.773, 20.589], [-4.718, -1.975, 20.809], [-1.779, 0.825, 20.363], [-1.022, 2.566, 22.413], [-3.683, 0.412, 22.177], [-2.221, 7.235, 22.17], [-4.68, 4.373, 22.413]]}}], "notes_on_the_results": {"notes": ["the search could add or remove atoms at the chemical potentials given, as if from a reservoir, and the interface energy includes what that gained; had the two crystals been their only source, with pure elements left over, the same cells would give 2.32 J/m², or less if those elements reacted in turn"]}, "run_times": ["structure search with the learned potential PET-MAD (173 atoms): 766 s on 16 vCPUs (AMD EPYC).", "r²SCAN relaxation in our DFT code (173 atoms): 454 s on 16 vCPUs (Intel Xeon).", "r²SCAN single point in our DFT code (173 atoms): 486 s on 16 vCPUs (Intel Xeon)."]}